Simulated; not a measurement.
{"formula": "Fe3P", "space_group": "P1", "property": "the elastic constants, and the bulk, shear and Young's moduli", "method": {"name": "small strains, starting from the crystal as relaxed in PBE+U (U = 3.5 eV on Fe)", "program": "our DFT code", "run_in": "PBE+U", "as_run": ["Our DFT code strained the relaxed crystal, in PBE+U."], "in_general": "The cell is strained slightly along each independent direction, its atoms are relaxed, and the elastic constants are read from the stresses, in the ground state's own method and magnetic order. The moduli are Hill's means for a dense polycrystal at 0 K. They say how a perfect crystal gives at first, and nothing of when it yields or breaks. Our DFT code, VASP or ABINIT gives the forces and stresses, and our own scripts fit the constants to them. Outside our DFT code they also relax the atoms, and they correct VASP's stress for its cutoff."}, "notes": ["Our DFT code strained the relaxed crystal, in PBE+U."], "structure": {"cell": {"a": 4.885, "b": 6.982, "c": 7.057, "alpha": 82.4, "beta": 70.42, "gamma": 72.34}, "sites": [["Fe", "1a", 0, 0, 0], ["Fe", "1a", 0.0101, 0.1636, 0.3625], ["Fe", "1a", 0.158, 0.3291, 0.9454], ["Fe", "1a", 0.2767, 0.7555, 0.2801], ["Fe", "1a", 0.3096, 0.7621, 0.6586], ["Fe", "1a", 0.3526, 0.418, 0.5232], ["Fe", "1a", 0.5626, 0.3471, 0.1517], ["Fe", "1a", 0.6154, 0.9797, 0.3727], ["Fe", "1a", 0.681, 0.0569, 0.7168], ["Fe", "1a", 0.7244, 0.4284, 0.7327], ["Fe", "1a", 0.7443, 0.709, 0.9551], ["Fe", "1a", 0.8449, 0.5458, 0.3053], ["P", "1a", 0.1666, 0.1379, 0.6638], ["P", "1a", 0.2516, 0.6194, 0.9987], ["P", "1a", 0.4532, 0.0444, 0.0845], ["P", "1a", 0.8785, 0.7239, 0.5671]], "relaxed_in": "PBE+U (U = 3.5 eV on Fe)", "starting_structure": "a calculated one from the Materials Project"}, "values": {"bulk_modulus_in_GPa": 86, "shear_modulus_in_GPa": 40, "Young's_modulus_in_GPa": 104}, "notes_on_the_results": {"notes": ["Elastic constants in GPa (atoms relaxed under strains of about 2%, x along a and y in the plane of a and b): C₁₁ = 120, C₁₂ = 59.1, C₁₃ = 57.1, C₂₂ = 162, C₂₃ = 51.3, C₃₃ = 168, C₄₄ = 33.2, C₅₅ = 45.8, C₆₆ = 35.3, C₁₄ = 1.5, C₁₅ = 4.3, C₁₆ = 0.8, C₂₄ = −6.7, C₂₅ = 5.2, C₂₆ = 1.7, C₃₄ = 0.9, C₃₅ = −12.8, C₃₆ = 3.4, C₄₅ = 2.4, C₄₆ = 6.5, C₅₆ = −3.1.", "A polycrystal, by Hill's mean: bulk modulus 86.5 GPa, shear modulus 40.0 GPa, Young's modulus 104 GPa, Poisson's ratio 0.30."]}, "run_times": {"this_calculation": ["Our DFT code, PBE+U relaxation in a fixed cell for the elastic constants, 13 runs (32 atoms, 245 k-points, spin-polarised): from 16 min (3 steps) to 2.2 h (5 steps) on 32 vCPUs, summing to 14 h."]}}